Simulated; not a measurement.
{"formula": "CsCoC4O4", "space_group": "I-4", "property": "band gap under pressure", "method": {"name": "r²SCAN, from cells of slightly less and more volume with the shape and atoms relaxed, at 0 K", "program": "dft", "known_error": "In our tests of r²SCAN on nine mostly stiff crystals without moments, the gap's dE/d ln V was on average 1.0 eV from the measured one and its dE/dP 7 meV per GPa, though a soft crystal's error per GPa can be many times that."}, "notes": ["The remaining notes are on the crystal's structure and ground state.", "The gap in r²SCAN is typically 20 to 30% too narrow, by our tests."], "caution": "Some of these results are doubtful; see the notes after them.", "values": {"gap_slope_with_pressure_meV_per_GPa": -71.6, "gap_slope_with_log_volume_eV": 0.82, "least_direct_gap_slope_with_log_volume_eV": 0.54, "hydrostatic_bulk_modulus_GPa": 11.4}, "structure": {"cell": {"a": 8.337, "c": 5.336}, "sites": [["Cs", "2a", 0, 0, 0], ["Co", "2c", 0, 0.5, 0.25], ["C", "8g", 0.0634, 0.3455, 0.445], ["O", "8g", 0.1054, 0.2431, 0.5771]], "relaxed_in": "r²SCAN", "starting_structure": "a calculated one from the Materials Project"}, "ground_state": {"method": "r²SCAN", "program": "dft", "energy_above_hull_meV_per_atom": 239, "band_gap_eV": 4.14, "magnetic_order": "none"}, "notes_on_the_results": {"notes": ["With 2% less and more volume (steps of 0.02 in ln V), and the shape and atoms relaxed, the pressure changes by +0.25 and −0.21 GPa, which is a bulk modulus of 11.4 GPa. Each 1% of volume changes a by 0.36% and c by 0.28%.", "The r²SCAN gap changes by −16 meV when squeezed and by +17 meV when stretched, so dE/d ln V is 0.82 eV and dE/dP is −71.6 meV per GPa.", "The least direct gap changes by −11 meV when squeezed and by +11 meV when stretched, so its dE/d ln V is 0.54 eV and its dE/dP is −47.2 meV per GPa.", "A slope of under 1 eV in the volume is within the method's error, so even its sign is unsure."]}, "run_times": {"this_property": ["r²SCAN relaxation in a fixed cell, 5 runs (10 atoms, 256 k-points): from 5 s (2 steps) to 10 s (4 steps) on 16 vCPUs, summing to 38 s.", "r²SCAN single point with band energies, 3 runs (10 atoms, 45 k-points, bands at 26 k-points): 8 to 16 s each on 4 vCPUs (Intel Xeon), summing to 32 s.", "Together these used 12 vCPU-minutes."]}}